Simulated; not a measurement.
{"formula": "LuOsB4", "space_group": "Pbam", "property": "Mössbauer parameters", "of": {"nucleus": "189Os"}, "method": {"name": "r²SCAN", "program": "dft", "known_error": "These runs use's own PAW data, which differ from the ground state's."}, "notes": ["The parameters are for atoms at rest. Velocities are for the γ ray of 36.2 keV. The coupling is eQVzz, for the ground level's tabulated quadrupole moment Q of +860 mb (Stone, IAEA, INDC(NDS)-0833, 2021).", "The isomer shift is against a source of ¹⁸⁹Ir, from the density at the nucleus by a straight line that is fitted to the measured shifts of 5 sites. So few sites, none of them in an alloy, make the known error itself unsure, and three of them are complex ions, which we calculated in salts of our own choice. We haven't compared this nucleus's calculated couplings with measured ones.", "Spin–orbit coupling is left out, which can move the gradients at and beside Lu and Os. In our tests it moved some heavy elements' by next to nothing, and Bi's in Bi₂Se₃ by over half."], "structure": {"cell": {"a": 5.901, "b": 11.411, "c": 3.523}, "sites": [["Lu", "4g", 0.129, 0.15, 0], ["Os", "4g", 0.1423, 0.406, 0], ["B", "4h", 0.0238, 0.6925, 0.5], ["B", "4h", 0.1133, 0.5476, 0.5], ["B", "4h", 0.135, 0.9705, 0.5], ["B", "4h", 0.2079, 0.8138, 0.5]], "relaxed_in": "r²SCAN", "starting_structure": "a calculated one from the Materials Project"}, "values": {"sites": {"Os": {"isomer_shift_mm_per_s": 0.12, "quadrupole_coupling_mm_per_s": 4.53, "Vzz_1e21_V_per_m2": 6.36, "asymmetry": 0.63, "Vzz_axis": "along c"}}}, "ground_state": {"method": "r²SCAN", "program": "dft", "energy_above_hull_meV_per_atom": 4, "magnetic_order": "none"}, "notes_on_the_results": {"notes": ["By Löwdin's projections in the DFT code, Os's d orbitals hold 6.79 electrons, and dxy + dx²−y² − (dxz + dyz)/2 − dz² is +0.25, with z along the axis of Vzz. These counts move charge from anions to cations, so they compare only between sites with like neighbours, and to about 0.03 electron. A positive imbalance makes Vzz more positive, but uneven p orbitals, which aren't counted, often outweigh it."]}, "run_times": {"this_property": ["r²SCAN single point with electric field gradients (24 atoms, 768 k-points): 2.9 min on 4 vCPUs (Intel Xeon).", "r²SCAN single point with electric field gradients on a coarser k-mesh as a check (24 atoms, 360 k-points): 39 s on 4 vCPUs (Intel Xeon).", "r²SCAN single point (24 atoms, 360 k-points): 25 s on 16 vCPUs (AMD EPYC).", "Together these used 21 vCPU-minutes."]}}